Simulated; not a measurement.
{"formula": "C10H14Cl2N8O3", "space_group": "P-1", "property": "electric field gradients and quadrupole couplings", "method": {"name": "r²SCAN+rVV10", "program": "dft", "known_error": "In our tests on 74 crystals, 83 quadrupole couplings of various elements lay typically 10% from the measured ones, and within 25% four times in five, though small ones can be far off."}, "notes": ["The gradients are for atoms at rest. Vzz is the tensor's principal value of largest size. A coupling is the size of eQVzz/h, for the isotope's tabulated quadrupole moment Q (Stone, IAEA, INDC(NDS)-0833, 2021). A site's number counts its element's sites in the structure's order.", "Our tests had no ²H, and no ¹⁴N in a molecule. Where water or a CH₃, NH₃ or NH₄ group turns, a measured coupling is an average, and can be far smaller.", "The remaining notes are on the crystal's structure and ground state.", "In a crystal of molecules, the gap in r²SCAN+rVV10 was typically 35 to 45% narrower than by G₀W₀ in our tests."], "caution": "Some of these results are doubtful; see the notes after them.", "structure": {"cell": {"a": 8.275, "b": 9.205, "c": 10.725, "alpha": 72.08, "beta": 77.09, "gamma": 75.26}, "sites": [["C", "2i", 0.0137, 0.2047, 0.4522], ["C", "2i", 0.1317, 0.7963, 0.9591], ["C", "2i", 0.1335, 0.4382, 0.3593], ["C", "2i", 0.1664, 0.9346, 0.8794], ["C", "2i", 0.1766, 0.2784, 0.5811], ["C", "2i", 0.2338, 0.8201, 0.1413], ["C", "2i", 0.2408, 0.0246, 0.9307], ["C", "2i", 0.4278, 0.2796, 0.1099], ["C", "2i", 0.4326, 0.0834, 0.3014], ["C", "2i", 0.4793, 0.6992, 0.717], ["H", "2i", 0.0379, 0.7523, 0.6401], ["H", "2i", 0.0882, 0.8095, 0.4633], ["H", "2i", 0.0997, 0.0922, 0.4548], ["H", "2i", 0.077, 0.268, 0.6673], ["H", "2i", 0.1331, 0.6328, 0.1465], ["H", "2i", 0.1396, 0.9775, 0.7791], ["H", "2i", 0.2057, 0.5116, 0.3792], ["H", "2i", 0.2404, 0.3695, 0.5782], ["H", "2i", 0.2685, 0.1684, 0.5918], ["H", "2i", 0.3196, 0.0228, 0.1031], ["H", "2i", 0.3527, 0.2752, 0.9431], ["H", "2i", 0.3626, 0.8773, 0.3319], ["H", "2i", 0.4312, 0.4422, 0.933], ["H", "2i", 0.4368, 0.9017, 0.4663], ["O", "2i", 0.0838, 0.4714, 0.251], ["O", "2i", 0.2587, 0.7698, 0.2572], ["O", "2i", 0.2764, 0.1525, 0.8688], ["N", "2i", 0.1054, 0.3155, 0.4605], ["N", "2i", 0.164, 0.7392, 0.0855], ["N", "2i", 0.2712, 0.9581, 0.0607], ["N", "2i", 0.3939, 0.1388, 0.1785], ["N", "2i", 0.4038, 0.9443, 0.3735], ["N", "2i", 0.3992, 0.3377, 0.9861], ["N", "2i", 0.5004, 0.8372, 0.6406], ["N", "2i", 0.4922, 0.3678, 0.1612], ["Cl", "2i", 0.0425, 0.6829, 0.9057], ["Cl", "2i", 0.4048, 0.5882, 0.6444]], "relaxed_in": "r²SCAN+rVV10", "starting_structure": "a measured one from the Crystallography Open Database"}, "values": {"sites": {"C1": {"Vzz_1e21_V_per_m2": 3.32, "asymmetry": 0.19}, "C2": {"Vzz_1e21_V_per_m2": -2.93, "asymmetry": 0.12}, "C3": {"Vzz_1e21_V_per_m2": 3.45, "asymmetry": 0.59}, "C4": {"Vzz_1e21_V_per_m2": -0.35, "asymmetry": 0.54}, "C5": {"Vzz_1e21_V_per_m2": 3.23, "asymmetry": 0.03}, "C6": {"Vzz_1e21_V_per_m2": 2.33, "asymmetry": 0.64}, "C7": {"Vzz_1e21_V_per_m2": 3.1, "asymmetry": 0.87}, "C8": {"Vzz_1e21_V_per_m2": 2.8, "asymmetry": 0.33}, "C9": {"Vzz_1e21_V_per_m2": 2.8, "asymmetry": 0.28}, "C10": {"Vzz_1e21_V_per_m2": -2.77, "asymmetry": 0.18}, "H1": {"Vzz_1e21_V_per_m2": 2.77, "asymmetry": 0.06, "isotope": "2H", "quadrupole_coupling_size_MHz": 0.192, "highest_NQR_line_MHz": 0.147}, "H2": {"Vzz_1e21_V_per_m2": 2.68, "asymmetry": 0.07, "isotope": "2H", "quadrupole_coupling_size_MHz": 0.185, "highest_NQR_line_MHz": 0.142}, "H3": {"Vzz_1e21_V_per_m2": 2.7, "asymmetry": 0.08, "isotope": "2H", "quadrupole_coupling_size_MHz": 0.187, "highest_NQR_line_MHz": 0.143}, "H4": {"Vzz_1e21_V_per_m2": 2.76, "asymmetry": 0.05, "isotope": "2H", "quadrupole_coupling_size_MHz": 0.191, "highest_NQR_line_MHz": 0.146}, "H5": {"Vzz_1e21_V_per_m2": 2.03, "asymmetry": 0.27, "isotope": "2H", "quadrupole_coupling_size_MHz": 0.14, "highest_NQR_line_MHz": 0.114}, "H6": {"Vzz_1e21_V_per_m2": 2.99, "asymmetry": 0.1, "isotope": "2H", "quadrupole_coupling_size_MHz": 0.206, "highest_NQR_line_MHz": 0.16}, "H7": {"Vzz_1e21_V_per_m2": 2.48, "asymmetry": 0.06, "isotope": "2H", "quadrupole_coupling_size_MHz": 0.171, "highest_NQR_line_MHz": 0.131}, "H8": {"Vzz_1e21_V_per_m2": 2.81, "asymmetry": 0.08, "isotope": "2H", "quadrupole_coupling_size_MHz": 0.194, "highest_NQR_line_MHz": 0.149}, "H9": {"Vzz_1e21_V_per_m2": 2.73, "asymmetry": 0.05, "isotope": "2H", "quadrupole_coupling_size_MHz": 0.189, "highest_NQR_line_MHz": 0.144}, "H10": {"Vzz_1e21_V_per_m2": 2.26, "asymmetry": 0.25, "isotope": "2H", "quadrupole_coupling_size_MHz": 0.156, "highest_NQR_line_MHz": 0.127}, "H11": {"Vzz_1e21_V_per_m2": 2.97, "asymmetry": 0.18, "isotope": "2H", "quadrupole_coupling_size_MHz": 0.206, "highest_NQR_line_MHz": 0.164}, "H12": {"Vzz_1e21_V_per_m2": 3.1, "asymmetry": 0.19, "isotope": "2H", "quadrupole_coupling_size_MHz": 0.214, "highest_NQR_line_MHz": 0.17}, "H13": {"Vzz_1e21_V_per_m2": 2.94, "asymmetry": 0.19, "isotope": "2H", "quadrupole_coupling_size_MHz": 0.203, "highest_NQR_line_MHz": 0.162}, "H14": {"Vzz_1e21_V_per_m2": 2.95, "asymmetry": 0.19, "isotope": "2H", "quadrupole_coupling_size_MHz": 0.204, "highest_NQR_line_MHz": 0.162}, "O1": {"Vzz_1e21_V_per_m2": -12.5, "asymmetry": 0.55, "isotope": "17O", "quadrupole_coupling_size_MHz": 7.73, "highest_NQR_line_MHz": 2.2}, "O2": {"Vzz_1e21_V_per_m2": -12.9, "asymmetry": 0.64, "isotope": "17O", "quadrupole_coupling_size_MHz": 7.99, "highest_NQR_line_MHz": 2.24}, "O3": {"Vzz_1e21_V_per_m2": -14.2, "asymmetry": 0.38, "isotope": "17O", "quadrupole_coupling_size_MHz": 8.78, "highest_NQR_line_MHz": 2.56}, "N1": {"Vzz_1e21_V_per_m2": -7.46, "asymmetry": 0.08, "isotope": "14N", "quadrupole_coupling_size_MHz": 3.69, "highest_NQR_line_MHz": 2.84}, "N2": {"Vzz_1e21_V_per_m2": -5.88, "asymmetry": 0.74, "isotope": "14N", "quadrupole_coupling_size_MHz": 2.91, "highest_NQR_line_MHz": 2.72}, "N3": {"Vzz_1e21_V_per_m2": -5.59, "asymmetry": 0.64, "isotope": "14N", "quadrupole_coupling_size_MHz": 2.76, "highest_NQR_line_MHz": 2.51}, "N4": {"Vzz_1e21_V_per_m2": 5.6, "asymmetry": 0.98, "isotope": "14N", "quadrupole_coupling_size_MHz": 2.77, "highest_NQR_line_MHz": 2.75}, "N5": {"Vzz_1e21_V_per_m2": -6.3, "asymmetry": 0.46, "isotope": "14N", "quadrupole_coupling_size_MHz": 3.11, "highest_NQR_line_MHz": 2.69}, "N6": {"Vzz_1e21_V_per_m2": -5.85, "asymmetry": 0.52, "isotope": "14N", "quadrupole_coupling_size_MHz": 2.89, "highest_NQR_line_MHz": 2.54}, "N7": {"Vzz_1e21_V_per_m2": -5.94, "asymmetry": 0.86, "isotope": "14N", "quadrupole_coupling_size_MHz": 2.94, "highest_NQR_line_MHz": 2.84}, "N8": {"Vzz_1e21_V_per_m2": -6.1, "asymmetry": 0.8, "isotope": "14N", "quadrupole_coupling_size_MHz": 3.01, "highest_NQR_line_MHz": 2.86}, "Cl1": {"Vzz_1e21_V_per_m2": 36.9, "asymmetry": 0.18, "Vzz_axis": "towards a neighbouring C", "isotope": "35Cl", "quadrupole_coupling_size_MHz": 72.9, "highest_NQR_line_MHz": 36.6}, "Cl2": {"Vzz_1e21_V_per_m2": 34.1, "asymmetry": 0.2, "Vzz_axis": "towards a neighbouring C", "isotope": "35Cl", "quadrupole_coupling_size_MHz": 67.3, "highest_NQR_line_MHz": 33.9}}}, "ground_state": {"method": "r²SCAN+rVV10", "program": "dft", "energy_above_hull_meV_per_atom": 181, "magnetic_order": "none"}, "notes_on_the_results": {"notes": ["By Löwdin's projections, Cl1's p orbital along the axis of Vzz holds 1.22 electrons, and the two across it 1.91 each on average; Cl2's p orbital along the axis of Vzz holds 1.28 electrons, and the two across it 1.93 each on average. These counts move charge from anions to cations, so they compare only between sites with like neighbours, and to about 0.03 electron. In our tests such counts followed large changes of a gradient, but not always those of about 10%.", "Where the asymmetry is near 1, Vzz's sign and axis say little.", "The remaining notes are on the crystal's structure and ground state.", "Its volume ends 6% smaller than in the measured structure from which it began. The calculation leaves out thermal and zero-point expansion."]}, "run_times": {"this_property": ["r²SCAN+rVV10 single point with electric field gradients (74 atoms, 60 k-points): 37 s on 16 vCPUs (Intel Xeon).", "r²SCAN+rVV10 single point (74 atoms, 60 k-points): 65 s on 16 vCPUs (Intel Xeon).", "Together these used 27 vCPU-minutes."]}}